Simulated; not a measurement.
{"subject": "AlP with Te on 3.12% of the P sites (7.6×10²⁰ cm⁻³)", "series": ["Dopants on 3.12% of the P sites of AlP (7.6×10²⁰ cm⁻³)", "Te on P in AlP"], "host": {"name": "AlP", "space_group": "F-43m", "conventional_vectors_ang": {"a": [5.478, 0.0, 0.0], "b": [0.0, 5.478, 0.0], "c": [0.0, 0.0, 5.478]}, "about": "Its lattice was relaxed beforehand in our DFT code, with r²SCAN.", "conduction_edge_at": "X", "valence_edge_at": "Γ"}, "cell": {"about": "One neutral dopant in a periodic cell with the undoped lattice, so the dopants form an ordered array, all of them substitutional, with no pairs, clusters or compensating defects. It doesn't show whether so much can be dissolved, or how much of it would be active in a real sample. In particular, one neutral dopant can't form a negative DX centre by taking another's electron.", "formula": "Al32P31Te", "nearest_dopants_apart_ang": 11.0, "vectors_ang": [[10.957, 0.0, 0.0], [0.0, 10.957, 0.0], [0.0, 0.0, 10.957]]}, "structure": {"method": "r²SCAN in VASP 6.6.1 (our patched build), on a k-mesh of 3×3×3, through Γ, with our own optimiser. PBEsol first relaxed 6 starts with no symmetry in a cell of 64 atoms: the dopant on its site, with its neighbours moved out or in, with a bond broken in either of two ways, and shaken. r²SCAN then relaxed the lowest few there, each with the symmetry that it nearly had, and the best once more with no symmetry and a bond stretched. A form with less symmetry is taken only if it's lower by about 0.03 eV. In r²SCAN, a dopant whose valence differs from the replaced atom's began with a moment, and unless one is given lost it, or was lower without it. A hybrid's own relaxation, which wasn't run, might trap a carrier that this leaves free.", "site": "P site, beside 4 Al", "point_group": "-43m", "keeps_the_site's_symmetry": true, "dopant's_move_ang": 0.0, "bonds_ang": ["Al 2.653", "Al 2.653", "Al 2.653", "Al 2.653"], "the_replaced_atom's_bonds_ang": ["Al 2.372", "Al 2.372", "Al 2.372", "Al 2.372"], "atoms_near_the_dopant_ang": ["Te 0.000 0.000 0.000", "Al -1.531 -1.531 -1.531", "Al -1.531 1.532 1.531", "Al 1.532 -1.531 1.531", "Al 1.532 1.532 -1.531", "P 0.015 2.770 2.770", "P -0.015 2.770 -2.770", "P -0.015 -2.770 2.770", "P 0.015 -2.770 -2.770", "P 2.770 0.015 2.770", "P 2.770 -0.015 -2.770", "P 2.770 2.770 0.015", "P 2.770 -2.770 -0.015", "P -2.770 -0.015 2.770", "P -2.770 0.015 -2.770", "P -2.770 2.770 -0.015", "P -2.770 -2.770 0.015"]}, "lattice_strain": {"method": "r²SCAN in VASP 6.6.1 (our patched build): the doped cell's stress, less the undoped cell's and corrected for the plane waves' cutoff and the forces left on its atoms, over the host's stiffness. This is the strain that would free the cell, to first order, averaged over the dopant's orientations. It includes the free carriers' own effect. The bands below are at the undoped lattice, and the gap's further change is the undoped host's under this strain, in r²SCAN.", "known_error": "Against measured lattices, for 17 dopants in Si, Ge, diamond, GaAs, GaSb and two oxides, the median error in the strain over the dopants' density was 0.25 Å³, or 9%, with every sign right, which passed our check. In those oxides, Nb's in SrTiO₃ was 1% too large, and Sn's in In₂O₃ 37% too small. It has no layered host.", "mean_linear_strain_percent": 0.292, "linear_strain_over_the_dopants'_density_ang3": 3.83, "gap's_further_change_eV": 0.016}, "bands": {"method": "Each method is a self-consistent run in VASP 6.6.1 (our patched build) on the structure above, with a Gaussian smearing of 0.08 eV and no spin–orbit coupling. Our own script unfolds its orbitals by projecting them on the host's Bloch states. A doped cell's band edge is where most of the weight of the host's edge state has gone, so the dopant's own states may lie in the gap beyond it. Where the dopant splits degenerate states, an edge or valley is the mean of those that fold onto one k-point of the cell. Changes are from the same cell with no dopant, and an edge's own shift is against the mean potential at the cores of the host's atoms beyond the dopant's neighbours. A share on an atom is that of the weight within all the atoms' spheres. Carriers count as free where over half of their orbital (or 35%, if that gives a whole number of them) lies on the host's few states nearest the edge, or nearly all on its nearest dozen, and the edge itself holds some. Two filled orbitals that share one such state evenly count as one. The plane waves reach 330 eV, with the PAW files Al_GW, P_GW and Te_GW. The undoped host's Fermi surface for that many carriers comes from fine k-meshes of its primitive cell, in the same method, at 0 K, and gives the rigid bands' values. The unfolded band's shift and slope at 2 pairs of k-points then give the values with the dopant, and those with the same carriers in a uniform background in its place. Those points lie away from the array's Bragg planes, on HSE06's surface for the nearest of 0.5, 1, 2 or 3 carriers in the cell. An ordered array also slows an orbital just by mixing in the host's states that it folds nearby, as a random alloy wouldn't. So the slope is divided by that which the same mixture of up to 14 of the nearest would have in the rigid bands. The Fermi level and the edges keep the array's repulsion between those states, except among nearly level ones, whose mean is taken. The optical mass is ne²/ε₀ωp², with ωp unscreened, so a measured plasma edge lies lower by about √ε∞. It has no enhancement by phonons. None of these functionals has the carriers' dynamical screening, which narrows a real doped crystal's gap, and only the hybrid has part of their exchange. The array folds host states near the conduction edge onto each other, and the dopant's self-consistent potential mixes them. The scattering potential is the root-mean-square matrix element between those that first become nearly level, about 0.00 eV from the edge and 1.15 Å⁻¹ apart, times the cell's volume. Where a second band is nearly level at the same wavevector, the mean includes the element with it too, which may be zero by symmetry. In the Born approximation the rate of scattering between them goes as its square. It isn't a mobility, and says nothing of scattering between other states. It's left out where the dopant mixes them strongly with further levels.", "known_error": "The masses missed our check against measured plasma energies: for 10 pairs of host and dopant, HSE06's median error was 32%, and the meta-GGAs' 19 to 34%. In HSE06, Mo in In₂O₃ got no mass, and counts as a miss. P in Ge was within 1%, Sn in In₂O₃ about 10% too light, C in GaAs 45% too heavy, and Nb in SrTiO₃ 65% too light. Two labs' masses for Al in ZnO themselves differ by a factor of 1.8. The rise of the absorption edge, or of the Fermi level over the valence edge, missed our check: for 10 donors in oxides and GaN, HSE06's was always above the measured one, by a median of 0.24 eV, or 82%, and the meta-GGAs' by 0.23 to 0.29 eV. It had the right order in 39 of the 41 pairs of one lab's samples that differ by over 0.05 eV. The gap's narrowing by carriers missed our check: for Si in β-Ga₂O₃ and Zn in GaAs, HSE06 gave only about 12% of that inferred from measurements, and the meta-GGAs about 5%. In our tests on F in ZnO and Al in Si, a cutoff of 620 eV with finer grids moved the meta-GGAs' change of gap, Fermi level and mass by at most 1%. For Al in 54 atoms of Si, a finer k-mesh moved HSE06's by 3%, 1% and under 1%. The array's shape matters. For 147 dopants in two shapes of cell, scaled to one concentration, r²SCAN's change of gap differed by a median of 0.012 eV (28% of it), and for one in ten by over 0.04 eV, or more than its own size. Between two shapes of cell, for 120 donors and acceptors in r²SCAN, the dopant's effect on the Fermi level differed by a median of 0.006 eV (2% of its depth), and for one in ten by over 0.04 eV (9%). Its effect on the mass differed by under 4% of the mass for nine in ten.", "HSE06, a screened hybrid": {"k_mesh": "2×2×2, shifted off Γ", "spin": "It was run without spin.", "outcome": "Each dopant gives 1 free electron to the host's conduction band, or 7.6×10²⁰ cm⁻³.", "undoped_gap_eV": 2.285, "gap_change_eV": -0.045, "conduction_edge": {"shift_eV": -0.082, "weight_kept_percent": 99, "on_the_dopant_percent": 2.5, "split_between": [{"shift_eV": -0.251, "weight_percent": 33}, {"shift_eV": 0.002, "weight_percent": 66}]}, "valence_edge": {"shift_eV": -0.037, "weight_kept_percent": 100, "on_the_dopant_percent": 3.8}, "free_electrons": {"with_the_dopant": {"fermi_level_above_the_conduction_edge_eV": 0.331, "fermi_level_above_the_valence_edge_eV": 2.572, "optical_mass_in_electron_masses": 0.392, "unscreened_plasma_energy_eV": 1.64}, "undoped_in_a_uniform_background": {"gap_change_eV": -0.039, "fermi_level_above_the_conduction_edge_eV": 0.369, "optical_mass_in_electron_masses": 0.402, "unscreened_plasma_energy_eV": 1.62}, "undoped_with_rigid_bands": {"fermi_level_above_the_conduction_edge_eV": 0.363, "optical_mass_in_electron_masses": 0.407, "unscreened_plasma_energy_eV": 1.6, "states_at_the_fermi_level_per_eV_cm3": 3.6e+21}}, "band_at_the_fermi_surface": {"slope_over_the_undoped_band's": 1.04, "at_each_pair_of_k_points": [1.04, 1.04], "with_only_the_seven_nearest_put_down_to_the_array": 1.04, "with_the_array's_own_slowing": 1.03, "weight_kept_percent": 87, "on_the_dopant_percent": 3.1, "mostly_in_its_shell": "s", "on_the_replaced_atom_when_undoped_percent": 1.4}, "scattering_potential_for_electrons_eV_ang3": 110.0, "notes": ["The dopant's effect on the Fermi level's depth is uncertain, as another method's note shows."]}, "r²SCAN, a meta-GGA": {"k_mesh": "6×6×6, shifted off Γ", "spin": "It was run without spin.", "outcome": "Each dopant gives 1 free electron to the host's conduction band, or 7.6×10²⁰ cm⁻³.", "undoped_gap_eV": 1.933, "gap_change_eV": -0.018, "conduction_edge": {"shift_eV": -0.057, "weight_kept_percent": 99, "on_the_dopant_percent": 2.4, "split_between": [{"shift_eV": -0.197, "weight_percent": 33}, {"shift_eV": 0.012, "weight_percent": 66}]}, "valence_edge": {"shift_eV": -0.039, "weight_kept_percent": 100, "on_the_dopant_percent": 3.7}, "free_electrons": {"with_the_dopant": {"fermi_level_above_the_conduction_edge_eV": 0.324, "fermi_level_above_the_valence_edge_eV": 2.24, "optical_mass_in_electron_masses": 0.413, "unscreened_plasma_energy_eV": 1.59}, "undoped_in_a_uniform_background": {"gap_change_eV": -0.011, "fermi_level_above_the_conduction_edge_eV": 0.353, "optical_mass_in_electron_masses": 0.42, "unscreened_plasma_energy_eV": 1.58}, "undoped_with_rigid_bands": {"fermi_level_above_the_conduction_edge_eV": 0.352, "optical_mass_in_electron_masses": 0.421, "unscreened_plasma_energy_eV": 1.58, "states_at_the_fermi_level_per_eV_cm3": 3.8e+21}, "rigid_bands'_change_with_spin_orbit_coupling": {"fermi_level's_depth_eV": 0.0, "optical_mass_percent": 0}}, "band_at_the_fermi_surface": {"slope_over_the_undoped_band's": 1.02, "at_each_pair_of_k_points": [1.02, 1.02], "with_only_the_seven_nearest_put_down_to_the_array": 1.02, "with_the_array's_own_slowing": 1.01, "weight_kept_percent": 90, "on_the_dopant_percent": 2.9, "mostly_in_its_shell": "s", "on_the_replaced_atom_when_undoped_percent": 1.5}, "scattering_potential_for_electrons_eV_ang3": 92.0, "notes": ["The dopant's effect on the Fermi level's depth is uncertain, as another method's note shows."]}, "TASK, a meta-GGA made for band gaps": {"k_mesh": "6×6×6, shifted off Γ", "spin": "It was run without spin.", "outcome": "Each dopant gives 1 free electron to the host's conduction band, or 7.6×10²⁰ cm⁻³.", "undoped_gap_eV": 2.491, "gap_change_eV": -0.053, "conduction_edge": {"shift_eV": -0.095, "weight_kept_percent": 99, "on_the_dopant_percent": 2.4, "split_between": [{"shift_eV": -0.273, "weight_percent": 33}, {"shift_eV": -0.006, "weight_percent": 66}]}, "valence_edge": {"shift_eV": -0.041, "weight_kept_percent": 100, "on_the_dopant_percent": 3.6}, "free_electrons": {"with_the_dopant": {"fermi_level_above_the_conduction_edge_eV": 0.329, "fermi_level_above_the_valence_edge_eV": 2.767, "optical_mass_in_electron_masses": 0.389, "unscreened_plasma_energy_eV": 1.64}, "undoped_in_a_uniform_background": {"gap_change_eV": -0.049, "fermi_level_above_the_conduction_edge_eV": 0.376, "optical_mass_in_electron_masses": 0.399, "unscreened_plasma_energy_eV": 1.62}, "undoped_with_rigid_bands": {"fermi_level_above_the_conduction_edge_eV": 0.37, "optical_mass_in_electron_masses": 0.404, "unscreened_plasma_energy_eV": 1.61, "states_at_the_fermi_level_per_eV_cm3": 3.5e+21}}, "band_at_the_fermi_surface": {"slope_over_the_undoped_band's": 1.04, "at_each_pair_of_k_points": [1.04, 1.04], "with_only_the_seven_nearest_put_down_to_the_array": 1.04, "with_the_array's_own_slowing": 1.03, "weight_kept_percent": 84, "on_the_dopant_percent": 3.1, "mostly_in_its_shell": "s", "on_the_replaced_atom_when_undoped_percent": 1.6}, "scattering_potential_for_electrons_eV_ang3": 120.0, "notes": ["The dopant's effect on the Fermi level's depth is uncertain. Against the uniform background it's -0.05 eV by the sampled k-points, but -0.02 eV by the two cells' own k-meshes, of a depth of 0.33 eV."]}, "LAK, a meta-GGA made for gaps and bonding": {"k_mesh": "6×6×6, shifted off Γ", "spin": "It was run without spin.", "outcome": "Each dopant gives 1 free electron to the host's conduction band, or 7.6×10²⁰ cm⁻³.", "undoped_gap_eV": 2.399, "gap_change_eV": -0.022, "conduction_edge": {"shift_eV": -0.059, "weight_kept_percent": 99, "on_the_dopant_percent": 2.6, "split_between": [{"shift_eV": -0.199, "weight_percent": 33}, {"shift_eV": 0.01, "weight_percent": 66}]}, "valence_edge": {"shift_eV": -0.037, "weight_kept_percent": 100, "on_the_dopant_percent": 3.8}, "free_electrons": {"with_the_dopant": {"fermi_level_above_the_conduction_edge_eV": 0.295, "fermi_level_above_the_valence_edge_eV": 2.672, "optical_mass_in_electron_masses": 0.439, "unscreened_plasma_energy_eV": 1.54}, "undoped_in_a_uniform_background": {"gap_change_eV": -0.004, "fermi_level_above_the_conduction_edge_eV": 0.324, "optical_mass_in_electron_masses": 0.449, "unscreened_plasma_energy_eV": 1.53}, "undoped_with_rigid_bands": {"fermi_level_above_the_conduction_edge_eV": 0.324, "optical_mass_in_electron_masses": 0.449, "unscreened_plasma_energy_eV": 1.53, "states_at_the_fermi_level_per_eV_cm3": 4.1e+21}}, "band_at_the_fermi_surface": {"slope_over_the_undoped_band's": 1.02, "at_each_pair_of_k_points": [1.02, 1.02], "with_only_the_seven_nearest_put_down_to_the_array": 1.02, "with_the_array's_own_slowing": 1.01, "weight_kept_percent": 89, "on_the_dopant_percent": 3.1, "mostly_in_its_shell": "s", "on_the_replaced_atom_when_undoped_percent": 1.4}, "scattering_potential_for_electrons_eV_ang3": 91.0, "notes": ["The dopant's effect on the Fermi level's depth is uncertain, as another method's note shows."]}, "agreement": "The methods agree on the number of free carriers. At the undoped lattice the gap narrows in HSE06, r²SCAN, TASK and LAK. Against the rigid bands', the optical mass changes by no more than 8% in HSE06, r²SCAN, TASK and LAK."}, "run_times": ["PBEsol relaxation of a doped cell in VASP, 6 runs (64 atoms): 170 to 375 s each on 8 vCPUs (AMD EPYC, Intel Xeon).", "r²SCAN relaxation of a doped cell in VASP (64 atoms): 384 s on 16 vCPUs (AMD EPYC).", "r²SCAN relaxation of a doped cell in VASP (64 atoms): 1,001 s on 32 vCPUs (AMD EPYC).", "r²SCAN bands of the doped cell in VASP (64 atoms): 471 s on 16 vCPUs (AMD EPYC).", "r²SCAN stress of the doped cell in VASP (64 atoms): 552 s on 16 vCPUs (AMD EPYC).", "r²SCAN stress of the undoped cell in VASP (64 atoms): 581 s on 16 vCPUs (Intel Xeon).", "r²SCAN bands of the undoped cell in VASP (64 atoms): 562 s on 16 vCPUs (AMD EPYC).", "r²SCAN bands of the undoped cell with carriers in a uniform background in VASP (64 atoms): 430 s on 16 vCPUs (AMD EPYC).", "TASK bands of the doped cell in VASP (64 atoms): 640 s on 16 vCPUs (Intel Xeon).", "TASK bands of the undoped cell in VASP (64 atoms): 509 s on 16 vCPUs (AMD EPYC).", "TASK bands of the undoped cell with carriers in a uniform background in VASP (64 atoms): 558 s on 16 vCPUs (Intel Xeon).", "LAK bands of the doped cell in VASP (64 atoms): 660 s on 16 vCPUs (Intel Xeon).", "LAK bands of the undoped cell in VASP (64 atoms): 370 s on 16 vCPUs (Intel Xeon).", "LAK bands of the undoped cell with carriers in a uniform background in VASP (64 atoms): 535 s on 16 vCPUs (AMD EPYC).", "HSE06 bands of the doped cell in VASP (64 atoms): 871 s on 32 vCPUs (AMD EPYC).", "HSE06 bands of the undoped cell in VASP (64 atoms): 871 s on 32 vCPUs (AMD EPYC).", "HSE06 bands of the undoped cell with carriers in a uniform background in VASP (64 atoms): 899 s on 32 vCPUs (AMD EPYC)."]}